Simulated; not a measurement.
{"formula": "LiCu3TiS4", "space_group": "P-43m", "property": "relaxed structure and formation energy", "method": {"name": "r²SCAN", "program": "dft", "known_error": "On compounds other than oxides and halides in our tests, it missed measured formation enthalpies by 0.06 eV per atom and volumes by 1.6% on average. Its competing phases and elements may have used any of our builds. Put on one zero, their energies agreed within 0.13 meV per atom in nine of ten, but about one magnetic run in fifty ended in another state."}, "notes": ["A learned potential took the relaxation's first steps, and DFT finished it. No distortion of lower symmetry was looked for, except any that an order of spins or orbitals brings, so the crystal may be unstable against one.", "The hull is built from a list of measured and predicted phases of these elements, in the same method. Most of those were relaxed by a learned potential and then loosely by DFT, which in a few left the potential's cell as it was.", "In our tests the cohesive energies of 22 transition metals missed by 0.4 eV per atom on average, and a compound carries its elements' errors in proportion.", "The formation energy is relative to bcc Li, fcc Cu, ω-Ti (lower in r²SCAN than its usual form) and orthorhombic S₈.", "Our list of phases has no other structure of this formula, so none was compared.", "r²SCAN puts Cu's and Ag's filled d levels too high, so such a compound's gap is typically 0.6 to 1.1 eV too narrow, and can close."], "values": {"formation_energy_eV_per_atom": -0.969, "energy_above_hull_meV_per_atom": 0, "cohesive_energy_eV_per_atom": 4.28, "band_gap_eV": 1.72, "gap_is_direct": false, "least_direct_gap_eV": 2.12, "density_g_per_cm3": 3.78, "volume_Å3_per_atom": 18.23, "magnetic_order": "none", "dimensions_of_bonding": 3, "is_polar": false, "nearest_neighbours_Å": {"Ti–S": 2.27, "Cu–S": 2.34, "Li–S": 2.47}, "neighbours": {"Li": "4 S at 2.47 Å [LiS₄ tetrahedron]", "Cu": "4 S at 2.34 Å and 2 Ti at 2.74 Å [CuS₄ tetrahedron, angles 105 to 112°]", "Ti": "4 S at 2.27 Å and 6 Cu at 2.74 Å [TiS₄ tetrahedron]", "S": "1 Ti at 2.27 Å, 3 Cu at 2.34 Å and 1 Li at 2.47 Å"}, "shortest_distances_of_other_pairs_Å": {"Li–Cu": 3.87, "Cu–Cu": 3.87}, "lowest_mixture_of_other_formulas": [{"formula": "Cu4TiS4", "space_group": "I-42m", "share_of_atoms": 0.75, "formation_energy_eV_per_atom": -0.729, "structure_is_from": "the Materials Project"}, {"formula": "Li2TiS3", "space_group": "C2/m", "share_of_atoms": 0.167, "formation_energy_eV_per_atom": -1.552, "structure_is_from": "Alexandria"}, {"formula": "Li2S", "space_group": "Fm-3m", "share_of_atoms": 0.083, "formation_energy_eV_per_atom": -1.511, "structure_is_from": "the Materials Project"}], "energy_above_that_mixture_meV_per_atom": -38}, "measured": ["Measured: band gap 2.23 eV (powder, diffuse reflectance)."], "structure": {"cell": {"a": 5.475}, "sites": [["Li", "1a", 0, 0, 0], ["Cu", "3c", 0, 0.5, 0.5], ["Ti", "1b", 0.5, 0.5, 0.5], ["S", "4e", 0.2603, 0.2603, 0.2603]], "relaxed_in": "r²SCAN", "before_relaxation": {"source": "a calculated one, made by putting other elements into a structure from the Materials Project or the Crystallography Open Database and relaxing it with the learned potential PET-OMat", "space_group": "P-43m", "cell": {"a": 5.496}, "sites": [["Li", "1a", 0, 0, 0], ["Cu", "3c", 0, 0.5, 0.5], ["Ti", "1b", 0.5, 0.5, 0.5], ["S", "4e", 0.2599, 0.2599, 0.2599]]}}, "notes_on_the_results": {"notes": ["Through its 4 S, Li shares corners with 12 Cu and 4 Ti. Through its 4 S, Cu shares edges with 2 Ti, and corners with 4 Li and 8 Cu (Cu–S–Cu 112°). Through its 4 S, Ti shares edges with 6 Cu, and corners with 4 Li.", "The relaxed crystal is itself among the listed phases, one from OQMD.", "No moments survive from a start with parallel spins.", "The band gap is indirect, from R to X. The least direct gap lies at a point near k = (0.5, 0.5, 0.29). Here k is in the reciprocal axes of the conventional cell."]}, "run_times": {"relaxation_and_ground_state": ["The learned potential PET-MAD, first guess at the structure, which DFT may not use (9 atoms): 12 s on 4 vCPUs (AMD EPYC).", "r²SCAN single point, 2 runs (9 atoms): 7 s (256 k-points) and 20 s (54 k-points, spin-polarised) on 4 vCPUs.", "r²SCAN relaxation (9 atoms, 54 k-points, 4 steps): 7 s on 4 vCPUs (AMD EPYC).", "r²SCAN single point with band energies, 3 runs (9 atoms, 54 k-points): from 8 s (bands at 36 k-points) to 13 s (bands at 14 k-points) on 4 vCPUs, summing to 30 s.", "Together these used 5.1 vCPU-minutes."]}}